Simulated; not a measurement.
{"material": "amorphous Si₇₆Al₁₇Zr₇ oxynitride with 73% N", "family": "silicate glasses and oxynitrides", "design": {"base": "Si", "second": "Al", "second_percent": 17, "third": "Zr", "third_percent": 7, "fourth": null, "fourth_percent": 0, "nitrogen": 73}, "nominal_atomic_percent": {"Al": 7.07, "N": 42.62, "O": 15.76, "Si": 31.63, "Zr": 2.91}, "method": "The learned potential PET-MAD-S 1.6 cooled 6 melts of about 101 atoms (starting temperature 3400 to 4100 K) at 74 to 91 K/ps, with its pressure corrected to DFT's, to 45% of their starting temperature, and then to 300 K in a few ps. r²SCAN+rVV10 then relaxed each glass's atoms and volume at 0 K. Springs kept the hot anions from pairing. So fast a quench leaves more disorder than a real glass has, and the composition may really crystallise or unmix. VASP then calculated the cells in r²SCAN+rVV10 at one k-point, without spin. A cell counts as relaxed if no force is over 0.15 eV/Å. A learned potential proposes how the ions follow a strain or a field, and directions in which it slides are pinned. That can leave one cell's modulus a fifth too high. The moduli are Voigt's averages, an upper bound. Neighbours are counted within 1.32 times the cation's usual distance to its three nearest anions, and their means are over the cations. The mean bond length averages each kind of bond's median. The formation energy is from the elements' crystals and molecules, whose runs had their own cutoff and k-meshes, with no correction. The electrons' responses are plain r²SCAN's. The spectrum is of independent electrons on a finer mesh, with the empty bands raised by HSE06's shift. Tauc's line is fitted where α is 30,000 to 200,000 per cm, and no gap is given where it ends well below the cells' lowest transitions. The index is at 633 nm, from ε∞ in a finite field, with that spectrum's dispersion.", "check_against_measurements": {"summary": "Against measurements on dense films and bulk glasses of oxides and oxynitrides, this method's mean error, and its root-mean-square error in a change, were: density 1% low and 5% (45 cases); Young's modulus 18% low and 21% (29 cases); index 1% high and 3% (34 cases); dielectric constant κ 3% low and 37% (76 cases); Tauc gap 13% low and 23% (31 cases, and 1 with no value). Over amorphous materials of all sorts, they were 1% high and 2% for 50 bond lengths, and 1% high and 13% for 53 coordination numbers. No formation energy or thermal conductivity was compared.", "properties": {"density": {"bar": "met", "least_change_taken_as_resolved": "12%"}, "Young's modulus": {"bar": "missed, with an error in a change of 21% (23% among films), against a bar of 11% and 64% for predicting no change", "least_change_taken_as_resolved": "26%"}, "refractive index": {"bar": "missed, with an error in a change of 4.1% among films, against a bar of 3.5% and 19% for predicting no change", "least_change_taken_as_resolved": "7%"}, "dielectric constant κ": {"bar": "missed, with an error in a change of 37% (45% among films), against a bar of 15% and 90% for predicting no change", "least_change_taken_as_resolved": "45%"}, "Tauc gap": {"bar": "missed, with an error in a change of 23%, against a bar of 9% and 39% for predicting no change", "least_change_taken_as_resolved": "26%"}, "mean bond length": {"bar": "missed, with an error in a change of 2.7% among films, against a bar of 2% and 22% for predicting no change", "least_change_taken_as_resolved": "4%"}, "mean coordination number": {"bar": "missed, with an error in a change of 13% (15% among films), against a bar of 10% and 69% for predicting no change", "least_change_taken_as_resolved": "17%"}}}, "density_g_per_cm3": {"mean": 3.203, "standard_error": 0.015, "cells": 6}, "youngs_modulus_gpa": {"mean": 199.023, "standard_error": 3.47, "cells": 6}, "refractive_index": {"mean": 1.995, "standard_error": 0.009, "cells": 4}, "static_dielectric_constant": {"mean": 9.154, "standard_error": 0.174, "cells": 4}, "tauc_gap_ev": {"mean": 3.704, "standard_error": 0.181, "cells": 4}, "mean_coordination": {"mean": 4.142, "standard_error": 0.014, "cells": 6}, "mean_bond_length_angstrom": {"mean": 1.789, "standard_error": 0.002, "cells": 6}, "formation_energy_ev_per_atom": {"mean": -1.615, "standard_error": 0.008, "cells": 6}, "reuss_lower_bound_on_youngs_modulus_gpa": 193.57, "neighbours": {"Al": {"N": {"number": 3.14, "median_distance_angstrom": 1.885}, "O": {"number": 1.07, "median_distance_angstrom": 1.842}}, "N": {"Al": {"number": 0.521, "median_distance_angstrom": 1.885}, "Si": {"number": 2.363, "median_distance_angstrom": 1.731}, "Zr": {"number": 0.263, "median_distance_angstrom": 2.209}}, "O": {"Al": {"number": 0.479, "median_distance_angstrom": 1.842}, "Si": {"number": 1.583, "median_distance_angstrom": 1.648}, "Zr": {"number": 0.365, "median_distance_angstrom": 2.168}}, "Si": {"N": {"number": 3.188, "median_distance_angstrom": 1.731}, "O": {"number": 0.792, "median_distance_angstrom": 1.648}}, "Zr": {"N": {"number": 3.778, "median_distance_angstrom": 2.209}, "O": {"number": 1.944, "median_distance_angstrom": 2.168}}}, "spectrum": {"note": "Near and below the gap it includes the defect states that so fast a quench leaves.", "photon_energy_ev": [2.7, 3.2, 3.7, 4.2, 4.7, 5.2, 5.7, 6.2, 6.7], "epsilon_2": [0.007, 0.1, 0.067, 0.155, 0.35, 0.715, 1.073, 1.367, 1.644]}, "notes_on_the_results": {"remarks": ["HSE06's highest filled and lowest empty levels at Γ, which may be a defect's, lie 2.38, 4.03, 3.41, 4.29 eV apart in the cells. It puts the six levels on each side of the gap 0.96 eV further apart, on average, than r²SCAN does.", "Tauc's line is fitted to the cells' mean r²SCAN spectrum of independent electrons, raised by that much, where α is 30,000 to 200,000 cm⁻¹. α first reaches 10,000 cm⁻¹ at 3.45 eV and 100,000 cm⁻¹ at 5.45 eV.", "The cells' own indices are 2.011, 1.983, 2.010, 1.976, and those cells' mean density is 3.201 g/cm³."]}, "run_times": ["melt and quench on the learned potential PET-MAD-S 1.6 (with VASP's single points, to correct its pressure), 6 runs (101 to 103 atoms): 5,178 to 6,531 s each on 4 vCPUs (AMD EPYC).", "r²SCAN+rVV10 relaxation in VASP, 6 runs (101 to 103 atoms): 173 to 356 s each on 16 vCPUs (AMD EPYC).", "r²SCAN response to a field in VASP, 4 runs (101 atoms): 612 to 1,602 s each on 16 vCPUs (AMD EPYC, Intel Xeon).", "r²SCAN+rVV10 force constants in VASP, 4 runs (101 atoms): 291 to 607 s each on 16 vCPUs (AMD EPYC).", "r²SCAN+rVV10 elastic constants in VASP, 6 runs (101 to 103 atoms): 608 to 950 s each on 16 vCPUs (AMD EPYC, Intel Xeon).", "HSE06 levels in VASP, 4 runs (101 atoms): 140 to 213 s each on 16 vCPUs (AMD EPYC).", "r²SCAN optical spectrum in VASP, 4 runs (101 atoms): 253 to 866 s each on 16 vCPUs (AMD EPYC)."]}